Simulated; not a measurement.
{"formula": "La2RuIr3P4", "space_group": "P-4m2", "property": "optical response and colour of a metal", "method": {"name": "r²SCAN", "program": "dft", "known_error": "In our tests on 21 metals, its reflectance near 633 nm missed the measured one by 4 percentage points in the median, but by 19 to 28 in copper, TiN and AuAl₂, and in an earlier test by 38 in VN."}, "notes": ["The spectrum is that of independent particles, without local fields or spin–orbit coupling. The free electrons' damping isn't calculated, but taken as 0.1 eV. The transitions between bands are smeared by 0.1 eV, and their lifetimes, which would smooth peaks and dips, are left out.", "A reflectance is a flat surface's at normal incidence, and the colour is that of its mirror reflection in daylight. They and ε are means over polarisations. The film is free-standing and has that mean ε, and the sunlight is AM1.5G. The sphere is far smaller than the wavelength, and a value for a range is a mean over photon energy.", "r²SCAN misplaces the f levels of La, so the transitions from or to them are unreliable.", "The lowest plasmon is taken as the first energy at which ε₁ rises through zero with an ε₂ under 2, or under 5 if that zero is sharp. The strongest peak of energy loss can lie far higher. Over 8 eV ε₁ often grazes zero, so the plasmon can be many eV wide, and another zero could have counted. Its energy hasn't been tested against measurement."], "values": {"unscreened_plasma_energy_of_free_electrons_eV": 3.59, "least_unscreened_plasma_energy_over_polarisations_eV": 2.24, "polarisation_of_plasmon_and_onset": "across c", "lowest_plasmon_eV": 18.35, "interband_onset_eV": null, "reflectance_percent": {"450 nm": 42, "550 nm": 44, "633 nm": 43, "650 nm": 43}, "permittivity_at_633_nm": {"ε1": 7.0, "ε2": 14}, "interband_ε2": {"0.5 eV": 30, "0.75 eV": 24, "1 eV": 21, "1.25 eV": 18, "1.5 eV": 15, "2 eV": 14, "3 eV": 13, "5 eV": 10}, "colour_CIELAB": {"L*": 72, "a*": -1, "b*": 2, "C*": 2}, "sunlight_absorbed_by_an_opaque_piece_percent": 52, "daylight_through_a_10_nm_film_percent": 30, "width_of_hyperbolic_range_eV": 0.0, "absorption_of_a_small_sphere_in_water_um2_per_um3": {"400 to 700 nm": 13, "700 to 1350 nm": 6.7}, "mean_interband_ε2_from_800_to_2500_nm": 20}, "structure": {"cell": {"a": 4.215, "c": 9.563}, "sites": [["La", "2g", 0, 0.5, 0.2603], ["Ru", "1a", 0, 0, 0], ["Ir", "1b", 0.5, 0.5, 0], ["Ir", "2g", 0, 0.5, 0.6111], ["P", "1c", 0.5, 0.5, 0.5], ["P", "1d", 0, 0, 0.5], ["P", "2g", 0, 0.5, 0.8692]], "relaxed_in": "r²SCAN", "starting_structure": "a calculated one from the Alexandria database"}, "ground_state": {"method": "r²SCAN", "program": "dft", "energy_above_hull_meV_per_atom": 0, "magnetic_order": "none"}, "notes_on_the_results": {"notes": ["The free electrons' plasma energy is 3.59 eV (4.1 across c and 2.2 along c). The plasmon is given for light polarised across c, where the crystal conducts best. That polarisation's ε₁ first rises through zero at 1.05 eV, but with an ε₂ of 14 that is too damped to count as a plasmon. The lowest zero that is sharp, or has little loss, is the plasmon at 18.35 eV.", "For light polarised across c, the ε₂ of the transitions between bands is already over 1 at 0.3 eV, the lowest energy that is looked at, so no onset is given. A clear window, in which it stays under 1 just above the plasmon, is looked for only where the plasmon lies under 5 eV.", "At 633 nm, depending on the polarisation, it reflects 43% across c and 41% along c, a contrast of 2 points.", "The absorption of a small sphere of it in water has no strong, clear peak between 0.5 and 5 eV, but rises to 37 μm² per μm³ by 5 eV. The sphere's plasmon needs ε₁ near −3.5 and a small ε₂.", "From 0.51 eV to 1.05 eV, ε₁ is negative for one polarisation and positive for another, and that is the widest of several such stretches. But to count as hyperbolic it has to be larger in size than ε₂ in both, and no such range is 0.05 eV wide. Within that stretch it comes nearest at 0.64 eV, where ε is −30 + 24i across c and 21 + 31i along c."]}, "run_times": {"this_property": ["r²SCAN single point with independent-particle optics (10 atoms, 384 k-points, 192-point k-mesh for the optics, 151 bands, k·p interpolation between the k-points): 79 s on 4 vCPUs (AMD EPYC)."]}}